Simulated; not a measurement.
{"formula": "YNi6Pt6", "space_group": "Immm", "property": "magnetocrystalline anisotropy and orbital moments", "method": {"name": "r²SCAN with spin–orbit coupling, in the projected form, by second variation, summed by tetrahedra, without the spins' canting", "program": "dft", "known_error": "On 20 ferromagnetic metals in our tests, given their measured structures and orders, it had the measured easy direction for 16 and the anisotropy constant within a factor of two for 10, but another order can reverse its sign. r²SCAN has no unique form for spins that can tilt. On 60 random magnets with small cells, in the DFT code but with smearing, older PAW data and coarser k-meshes, the spin–orbit part in its multicollinear form, which we trust less, differed from the projected form's by a median of 21%, and had the other sign for 6."}, "notes": ["The anisotropy field is 2K/M, the magnetic hardness is √(K/μ₀M²), and the bound on the energy product is for a coercivity as large as that field.", "With so heavy an element, second variation can be a third off a self-consistent result.", "The anisotropy is for 0 K, and includes the dipolar energy. We haven't tested the orbital moments against measurements.", "An element's sites are numbered as they come in the structure.", "The remaining notes are on the crystal's structure and ground state.", "r²SCAN can give a metal moments that are too large, or that the real one lacks, and can choose the wrong order."], "structure": {"cell": {"a": 4.922, "b": 8.551, "c": 8.722}, "sites": [["Y", "2a", 0, 0, 0], ["Ni", "4j", 0.5, 0, 0.2365], ["Ni", "8k", 0.25, 0.25, 0.25], ["Pt", "4g", 0, 0.3424, 0], ["Pt", "4h", 0, 0.3029, 0.5], ["Pt", "4i", 0, 0, 0.3425]], "relaxed_in": "r²SCAN", "starting_structure": "a calculated one from the Alexandria database"}, "values": {"anisotropy_constant_MJ_per_m3": 2.3, "anisotropy_energy_meV_per_magnetic_atom": 0.44, "easy_axis": "b", "hard_axis": "c", "direction_is_clear_of_the_k_point_error": true, "anisotropy_field_T": 14, "magnetic_hardness_parameter": 4.16, "bound_on_the_energy_product_kJ_per_m3": 33, "spin_magnetisation_T": 0.41, "orbital_moments_μB": {"spins along b": {"Y": -0.009, "Ni1": 0.021, "Ni2": 0.01, "Pt1": 0.071, "Pt2": 0.068, "Pt3": 0.097}, "spins along a": {"Y": -0.004, "Ni1": 0.024, "Ni2": 0.011, "Pt1": 0.059, "Pt2": 0.07, "Pt3": 0.076}}}, "ground_state": {"method": "r²SCAN", "program": "dft", "energy_above_hull_meV_per_atom": 46, "magnetic_order": "ferromagnetic"}, "notes_on_the_results": {"notes": ["Spin–orbit coupling is added to the collinear state by second variation. In r²SCAN the spin moments within atomic spheres are Y −0.04, Ni1 1.02, Ni2 0.90, Pt1 0.19, Pt2 0.19, Pt3 0.28 μB.", "The easiest direction is b. Spins along a cost 0.44 meV per magnetic atom more, and along c, the hardest, 1.11. The barrier between the first two is K = 2.30 MJ/m³, to within about 0.12 from the k-points and how they are summed.", "In meV per magnetic atom, the energy along a less that along b is made of +0.44 from spin–orbit coupling in second variation with smearing, +0.00 from removing the smearing and +0.00 from the dipolar fields between the atoms (without a sample's shape). Half the change in each element's spin–orbit energy is Y +0.00, Ni −0.02, Pt +0.37. That splits what two elements cause together equally between them, and would add up to the first part if second order were exact.", "Orbital moments are means over a site's atoms, projected on orthogonalised (Löwdin) atomic orbitals, in second variation, and positive where parallel to the atom's spin.", "The dipolar part is summed over the spin density of the run without spin–orbit coupling. It leaves out each atom's field on itself, taking an atom to be all the points that lie nearest to it.", "In its projected form, r²SCAN sees the spin density only along the direction that is being tested, so a tilt of the spins away from that direction has no exchange field. Symmetry lets the spins cant when they lie along some of these directions. The projected form leaves out the energy of that canting, which can exceed the whole anisotropy, and reverse its sign.", "The finest k-mesh has 8,748 points. The directions' energies are summed on it by tetrahedra, which have no smearing but converge more slowly with the k-mesh. The density, the spin and orbital moments and the elements' shares have a Gaussian smearing of 0.1 eV. The PAW data and the cutoff, of 627 eV, are the defaults of the DFT code."]}, "run_times": {"this_property": ["r²SCAN single point (13 atoms, 324 k-points, spin-polarised): 2.4 min on 8 vCPUs (Intel Xeon).", "NumPy and SciPy, dipolar sum over the spin density: 12 s on 8 vCPUs (Intel Xeon).", "r²SCAN single point with force-theorem magnetic anisotropy, continued from the converged state, 2 runs (13 atoms, 324 k-points, spin-polarised): 16 min (2,592-point k-mesh for the non-self-consistent bands) and 35 min (8,748-point k-mesh for the non-self-consistent bands) on 8 vCPUs (Intel Xeon).", "Together these used 7.1 vCPU-hours."]}}